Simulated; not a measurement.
{"formula": "VSeS", "space_group": "R-3m", "property": "band gap", "method": {"name": "HSE06, without phonons or spin–orbit coupling", "program": "dft", "known_error": "In our tests HSE06 left no gap in two magnets that are measured to have one of about 1 eV or more."}, "notes": ["The calculation keeps the crystal's symmetry, so it could miss a gap that needs orbitals or charges to order, or atoms to pair.", "The remaining notes are on the crystal's structure and ground state.", "Without a U, r²SCAN+rVV10 can turn an insulating sulfide or selenide with moments into a metal, as r²SCAN did GaV₄S₈ in our tests, though most such metals had no gap in HSE06 either.", "r²SCAN+rVV10 can give a metal moments that are too large, or that the real one lacks, and can choose the wrong order."], "caution": "Some of these results are doubtful; see the notes after them.", "structure": {"cell": {"a": 3.328, "c": 36.158}, "sites": [["V", "6c", 0, 0, 0.0769], ["Se", "6c", 0, 0, 0.2119], ["S", "6c", 0, 0, 0.3731]], "relaxed_in": "r²SCAN+rVV10", "starting_structure": "a calculated one from the Alexandria database"}, "values": {"band_gap_eV": 0.0}, "ground_state": {"method": "r²SCAN+rVV10", "program": "dft", "energy_above_hull_meV_per_atom": 43, "band_gap_eV": 0.0, "magnetic_order": "ferromagnetic", "kind_of_order_is_decided_in_this_method": false}, "notes_on_the_results": {"notes": ["Neither spin has a gap at the Fermi level in HSE06.", "HSE06's state is the lower of two that were found with the d or f orbitals filled differently, by 23 meV per atom.", "The remaining notes are on the crystal's structure and ground state.", "The crystal's relaxation began in space group C2/m with 6 atoms in the primitive cell, and ended within 0.03 Å of the higher symmetry of space group R-3m.", "The magnetic order is undecided, since the lowest states are too close to rank with confidence."]}, "run_times": {"this_property": ["HSE06 single point with band energies, 2 runs (6 atoms, 128 k-points, bands at 6 k-points, spin-polarised): 56 s to 1.7 min each on 16 vCPUs (AMD EPYC).", "PBEsol+U single point, 4 runs (6 atoms, 25 k-points, spin-polarised): 6 to 16 s each on 4 vCPUs (AMD EPYC), summing to 38 s.", "PBEsol+U search for the lowest filling of the orbitals (6 atoms, 25 k-points, spin-polarised, light settings): 37 s on 4 vCPUs (AMD EPYC).", "Together these used 48 vCPU-minutes."]}}